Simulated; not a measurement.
{"formula": "Cs2AgMnCl5", "space_group": "Cmc2_1", "property": "magnetic ground state among collinear orders", "method": {"name": "r²SCAN+U+rVV10 (U = 1.7 eV on Mn)", "program": "dft", "known_error": "On oxides and halides with a U in our tests, it told rightly whether a magnet has a net moment or is an antiferromagnet in 158 of 184, missed measured ordered moments by 0.3 μB on average, and gave an order to 10 of 11 that really have none. Its competing phases and elements may have used any of our builds. Put on one zero, their energies agreed within 0.13 meV per atom in nine of ten, but about one magnetic run in fifty ended in another state."}, "notes": ["The moments are spins alone, and a site's is that within a sphere whose radius is about 0.4 of its atom's shortest bond.", "A label such as Cl2 counts that element's sites, in the structure's order.", "In our tests on five chlorides and bromides, the gap in r²SCAN with a U was up to 1.5 eV too narrow."], "caution": "Some of these results are doubtful; see the notes after them.", "structure": {"cell": {"a": 4.292, "b": 18.956, "c": 13.262}, "sites": [["Cs", "4a", 0, 0.1162, 0], ["Cs", "4a", 0, 0.1285, 0.3823], ["Ag", "4a", 0, 0.2284, 0.7039], ["Mn", "4a", 0, 0.4077, 0.169], ["Cl", "4a", 0, 0.0451, 0.7355], ["Cl", "4a", 0, 0.2986, 0.0653], ["Cl", "4a", 0, 0.3155, 0.316], ["Cl", "4a", 0, 0.3604, 0.692], ["Cl", "4a", 0, 0.4776, 0.0156]], "relaxed_in": "r²SCAN+U+rVV10 (U = 1.7 eV on Mn)", "starting_structure": "a calculated one from the Alexandria database"}, "values": {"magnetic_order": "antiferromagnetic", "kind_of_order_is_decided_in_this_method": true, "net_moment_μB_per_formula_unit": 0.0, "site_moments_μB": {"Mn": [4.4, -4.4], "Cl2": [0.03, -0.03], "Cl5": [0.03, -0.03]}, "list_of_orders": [{"order": "the ground state's order (spins opposed in all of the Mn–Mn pairs at 4.29 Å, none at 7.50 Å and half at 9.18 Å)", "energy_meV_per_magnetic_atom": -9.7}, {"order": "spins opposed in all of the Mn–Mn pairs at 4.29 Å, half at 7.50 Å and half at 9.18 Å", "energy_meV_per_magnetic_atom": -9.7}, {"order": "spins opposed in all of the Mn–Mn pairs at 4.29 Å, all at 7.50 Å and half at 9.18 Å", "energy_meV_per_magnetic_atom": -9.7}, {"order": "spins opposed in none of the Mn–Mn pairs at 4.29 Å, all at 7.50 Å and all at 9.18 Å", "energy_meV_per_magnetic_atom": -0.1}, {"order": "parallel spins", "energy_meV_per_magnetic_atom": 0}]}, "ground_state": {"method": "r²SCAN+U+rVV10", "program": "dft", "energy_above_hull_meV_per_atom": 64}, "notes_on_the_results": {"notes": ["By their coarse meshes of k-points, the list's energies can be several meV off.", "Spins are opposed in all of the Mn–Mn pairs at 4.29 Å.", "This is the lowest state found from eight collinear starts. The list's distances and energies, per Mn, are from rougher runs with fewer k-points, on the structure relaxed from parallel spins. With the full k-points, and relaxed only where that promised a gain, this state lies 9.7 meV per Mn below parallel spins. Relaxing this order promised next to no gain, so its structure is the one to which the parallel start relaxed. The list leaves out further states, from −0.1 up."]}}